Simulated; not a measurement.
{"property": "core-level binding energies and their shifts (XPS)", "surface": "bare Rh(111)", "species": "SiMe3(NHSiMe3) (hexamethyldisilazane), adsorbed whole. 1 of its H is bonded to 1 Rh of the surface.", "structure_from": "r²SCAN+rVV10 in our DFT code relaxed it, after a search with a learned potential. It's the lowest structure found in which the adsorbate stays whole, but the search also met a lower product of a reaction. In that functional it lies at -1.13 eV from the clean slab and the free adsorbate.", "series": ["Core levels after adsorption of trimethylsilyl compounds, Me3SiX, on bare Rh(111), changing the group X", "Core levels after adsorption of SiMe3(NHSiMe3) on the close-packed faces of bare metals, changing the metal"], "slab": "The slab was cut from the bulk crystal, with 4 atomic layers. The lowest 2 are held at the bulk's places. Here its cell has 64 Rh, 2 Si, 6 C, 19 H and N in all, on 0.99 nm², which makes 1.01 of the added species per nm².", "definition": "A binding energy is the energy that takes one electron out of that atom's core shell, with the other electrons relaxed and the nuclei held, as in the main line of an X-ray photoelectron spectrum (XPS). It counts from the Fermi level. For a shift from a gas, the clean face's work function is added. A shift is this line less the other, so that a positive one is a higher binding energy. Its initial-state part is the change in the depth of the shell's Kohn–Sham level without a hole, and its final-state part is the rest, which is negative where the hole is better screened. Satellites, multiplets and vibrations are left out.", "method": "Plane-wave PAW DFT in VASP 6.6.1, in r²SCAN, RPBE and PBEsol, all on that one structure, with a cutoff of 450 eV, real-space projectors, Gaussian smearing of 0.15 eV, a Γ-centred 3×3 mesh, and the Coulomb kernel cut off across the vacuum. The PAW files are Rh, Si_GW, C, H and N_GW. Each energy is the difference of two self-consistent total energies, with and without the hole (ΔSCF). The hole is spherical and has no spin, and the rest of the core is frozen. The runs have no spin. The electron goes to the Fermi level. Our own classical correction, for a charge and its mirror image with the calculated dipole, takes out the repulsion of the hole's periodic images. Charges are Bader's, from critic2, and count the hole's own. They're only a rough guide to a shift, since a hole makes its atom's basin swell, and the border between two atoms of one element moves easily. So a species' gain of Bader electrons overstates what the hole draws from the slab, most of all where its atom is bonded to the surface. A bond here is a distance within about 0.4 Å of the sum of two covalent radii.", "scale": "The calculation gives only differences, so each functional is made to match one measured line of each element, which no shift depends on: Si 2p3/2 at 107.1 eV in SiH4 gas (our estimate from the 107.3 eV that Ozaki et al., 2016 give for Si 2p, which we take for the doublet's centre); N 1s at 405.52 eV in NH3 gas (as given by Jana and Herbert, 2023); C 1s at 290.84 eV in CH4 gas (as given by Wang and Chong, 2025); Rh 3d5/2 at 307.2 eV from the Fermi level in rhodium (as given by the X-Ray Data Booklet).", "known_errors": "Our lab check was on faces of metals, clean and with atoms or small molecules. r²SCAN missed 19 measured shifts of the substrate's own top atoms by 0.07 eV on average, or 20% of their mean size (RPBE by 0.06 eV and PBEsol by 0.06 eV), and by 0.1 at most, and had the right sign in 15 of the 15 of 0.2 eV or more. It missed 34 binding energies by 0.20 eV on average, or 0.05% (RPBE by 0.26 eV and PBEsol by 0.27 eV), and by 0.7 at most. In a change of those from one species or surface to another it missed by 0.29 eV, or 23% of the changes' mean size. That met our own marks. It had no case like this one, with such a species on this sort of substrate, so these values' errors may be larger. On the molecules by which we chose the PAW files, r²SCAN's shifts differed on average from those of all-electron PySCF, whose whole core relaxes, by 0.18 eV for Si (7%; 6 molecules; 0.11 eV in the final-state part alone), 0.04 eV for N (1%; 8 molecules; 0.02 eV in the final-state part alone) and 0.05 eV for C (1%; 10 molecules; 0.03 eV in the final-state part alone). No all-electron calculation has tested the frozen core of Rh. In tests on Al, Cu or Ru, a line moved by 0.02 eV on average and 0.07 at most with the holes twice as far apart, at the same coverage (6 holes, in PBEsol); by 0.01 eV on average and 0.02 at most with a finer k-mesh (6 holes, in PBEsol); by 0.04 eV on average and 0.14 at most with a cutoff of 600 eV and exact projectors (6 holes, in r²SCAN). At the top of a tall species the holes' distance moved one by 0.11 eV. No thicker slab of a metal was tested. No shift of a surface species from a free molecule was checked against measurements, and such a one also has the error of the face's vacuum level. The lines are for this coverage, and include the field of the species in the other cells. In three PBEsol tests outside metals, a quarter of the coverage moved a line by 0.14 to 0.37 eV, or 14 to 27% of the species' change to the vacuum level. A line also depends on its structure: bonds 0.02 Å shorter moved one molecule's Hf 4f by 0.22 eV.", "substrate": {"about": "Its own lines are of a hole in a supercell of 64 atoms of the bulk crystal, at the slab's calculated lattice. The scales' crystals have lattices of their own, so even a pure metal's line can differ a little from the one that sets its scale.", "binding_energy_eV": {"Rh 3d5/2": {"r²SCAN": 307.22, "RPBE": 307.22, "PBEsol": 307.22}}, "clean_face's_work_function_eV": {"r²SCAN": 5.14, "RPBE": 4.97, "PBEsol": 5.29}, "work_function_with_the_species_in_r²SCAN_eV": 4.3}, "lines": [{"line": "Si 2p3/2", "atom": "Si1", "which_is": "Si in SiMe3(NHSiMe3), bonded to N and 3 C", "atoms_like_it_with_itself": 2, "bond_lengths_ang": {"N": [1.74], "C": [1.87, 1.87, 1.87]}, "height_over_the_clean_face's_outermost_heavy_atom_ang": 4.0, "binding_energy_eV": {"r²SCAN": 100.28, "RPBE": 100.25, "PBEsol": 100.11}, "shifts": [{"from": "free SiMe3(NHSiMe3)'s Si bonded to N and 3 C", "eV": {"r²SCAN": -0.47, "RPBE": -0.59, "PBEsol": -0.49}, "initial-state_part_in_r²SCAN_eV": 1.0, "final-state_part_in_r²SCAN_eV": -1.47}], "in_r²SCAN": {"bader_charge_without_and_with_the_hole_e": [2.88, 2.16], "species'_gain_of_bader_electrons_with_the_hole": 0.35, "range_of_the_like_atoms'_initial-state_shifts_from_this_one_eV": [0.0, 0.16], "correction_for_the_hole's_images_already_included_eV": -0.19}}, {"line": "N 1s", "atom": "N2", "which_is": "N in SiMe3(NHSiMe3), bonded to H and 2 Si", "atoms_like_it_with_itself": 1, "bond_lengths_ang": {"H": [1.02], "Si": [1.73, 1.74]}, "height_over_the_clean_face's_outermost_heavy_atom_ang": 3.5, "binding_energy_eV": {"r²SCAN": 397.26, "RPBE": 397.23, "PBEsol": 397.2}, "shifts": [{"from": "free SiMe3(NHSiMe3)'s N bonded to H and 2 Si", "eV": {"r²SCAN": -0.72, "RPBE": -0.82, "PBEsol": -0.71}, "initial-state_part_in_r²SCAN_eV": 1.09, "final-state_part_in_r²SCAN_eV": -1.81}], "in_r²SCAN": {"bader_charge_without_and_with_the_hole_e": [-1.97, -1.59], "species'_gain_of_bader_electrons_with_the_hole": 0.36, "correction_for_the_hole's_images_already_included_eV": -0.12}}, {"line": "C 1s", "atom": "C3", "which_is": "C in SiMe3(NHSiMe3), bonded to 3 H and Si", "atoms_like_it_with_itself": 5, "bond_lengths_ang": {"H": [1.09, 1.09, 1.1], "Si": [1.86]}, "height_over_the_clean_face's_outermost_heavy_atom_ang": 3.8, "binding_energy_eV": {"r²SCAN": 283.74, "RPBE": 283.79, "PBEsol": 283.65}, "shifts": [{"from": "free SiMe3(NHSiMe3)'s C bonded to 3 H and Si", "eV": {"r²SCAN": -0.71, "RPBE": -0.8, "PBEsol": -0.7}, "initial-state_part_in_r²SCAN_eV": 0.93, "final-state_part_in_r²SCAN_eV": -1.64}], "in_r²SCAN": {"bader_charge_without_and_with_the_hole_e": [-0.72, -1.42], "species'_gain_of_bader_electrons_with_the_hole": 0.35, "range_of_the_like_atoms'_initial-state_shifts_from_this_one_eV": [-0.02, 0.17], "correction_for_the_hole's_images_already_included_eV": -0.14}}, {"line": "C 1s", "atom": "C4", "which_is": "C in SiMe3(NHSiMe3), bonded to 3 H and Si", "atoms_like_it_with_itself": 1, "bond_lengths_ang": {"H": [1.09, 1.09, 1.13], "Si": [1.89]}, "height_over_the_clean_face's_outermost_heavy_atom_ang": 2.7, "binding_energy_eV": {"r²SCAN": 283.31, "RPBE": 283.33, "PBEsol": 283.25}, "shifts": [{"from": "free SiMe3(NHSiMe3)'s C bonded to 3 H and Si", "eV": {"r²SCAN": -1.14, "RPBE": -1.26, "PBEsol": -1.09}, "initial-state_part_in_r²SCAN_eV": 1.51, "final-state_part_in_r²SCAN_eV": -2.65}], "in_r²SCAN": {"bader_charge_without_and_with_the_hole_e": [-0.74, -1.43], "species'_gain_of_bader_electrons_with_the_hole": 0.41, "correction_for_the_hole's_images_already_included_eV": -0.04}}, {"line": "Rh 3d5/2", "atom": "Rh5", "which_is": "surface Rh bonded to H and 9 Rh", "atoms_like_it_with_itself": 1, "bond_lengths_ang": {"H": [1.93], "Rh": "2.68 to 2.71"}, "height_over_the_clean_face's_outermost_heavy_atom_ang": 0.1, "binding_energy_eV": {"r²SCAN": 306.88, "RPBE": 306.86, "PBEsol": 306.88}, "shifts": [{"from": "the substrate's own line", "eV": {"r²SCAN": -0.34, "RPBE": -0.36, "PBEsol": -0.34}, "initial-state_part_in_r²SCAN_eV": -0.41, "final-state_part_in_r²SCAN_eV": 0.07}], "in_r²SCAN": {"bader_charge_without_and_with_the_hole_e": [0.01, -0.1], "correction_for_the_hole's_images_already_included_eV": 0.0}}], "agreement_of_the_functionals": {"shifts_whose_sign_they_agree_on": 5, "shifts_whose_sign_they_disagree_on": 0, "their_mean_span": "0.10 eV, or 15% of the shifts' mean size"}, "clean_face's_top_atoms'_binding_energies_in_r²SCAN_eV": ["Rh bonded to 9 Rh, 0.0 Å deep: 306.79", "Rh bonded to 12 Rh, 2.2 Å deep: 307.41"], "structure": {"about": "In Å, with z along the outward normal. The atoms with lines are numbered, and the rest of the species and the slab's nearest atoms follow.", "cell_ang": [[10.714, 0.0, 0.0], [-5.357, 9.279, 0.0], [0.0, 0.0, 23.0]], "atoms": ["Si1 0.00 0.00 0.00", "N2 -0.41 1.61 -0.53", "C3 -1.31 4.37 -0.23", "C4 1.47 3.81 -1.25", "Rh5 1.51 3.84 -3.93", "Si 0.12 3.19 -0.08", "H 0.85 4.14 -2.14", "H 2.02 4.69 -0.91", "H 2.18 3.01 -1.50", "H -1.76 4.31 -1.23", "H -0.99 5.41 -0.09", "H -2.10 4.15 0.49", "C 0.85 3.18 1.64", "H 1.74 2.55 1.70", "H 0.14 2.84 2.38", "H 1.15 4.20 1.90", "C -1.32 -1.14 -0.67", "C 1.68 -0.52 -0.62", "C 0.00 -0.13 1.87", "H -2.28 -0.99 -0.18", "H -1.04 -2.20 -0.58", "H -1.48 -0.96 -1.75", "H 1.70 -0.48 -1.73", "H 2.48 0.14 -0.29", "H 1.94 -1.54 -0.33", "H 0.09 -1.18 2.15", "H -0.93 0.25 2.29", "H 0.84 0.40 2.33", "H -1.06 1.61 -1.31", "Rh 4.17 8.47 -3.98", "Rh -3.86 8.47 -3.98", "Rh 2.83 4.60 -6.13", "Rh 2.84 6.16 -4.00", "Rh 0.16 4.60 -6.13", "Rh 1.50 2.29 -6.13", "Rh 4.19 3.84 -3.99", "Rh 0.15 1.51 -3.98", "Rh 2.85 1.51 -4.00", "Rh -1.21 3.83 -3.99", "Rh 0.15 6.17 -3.99", "Rh -2.53 1.52 -3.99", "Rh 1.49 8.48 -3.99", "Rh -1.18 8.47 -3.99", "Rh -2.52 6.16 -3.99", "Rh -3.86 3.83 -3.99", "Rh 5.52 6.15 -3.99"]}, "run_times": ["the ground state of a slab in VASP, in PBEsol and then RPBE and then r²SCAN (92 atoms): 2,624 s on 16 vCPUs (AMD EPYC).", "a core hole of a slab in VASP, in PBEsol and then RPBE and then r²SCAN, 5 runs (92 atoms): 1,482 to 3,532 s each on 16 vCPUs (AMD EPYC, Intel Xeon)."]}